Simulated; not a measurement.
{"formula": "ZnPu2F8", "space_group": "C2/m", "property": "band gap", "method": {"name": "HSE06, without phonons or spin–orbit coupling", "program": "dft", "known_error": "We have no test on such magnets, and in our tests on four magnetic dioxides of actinides HSE06 missed the measured gap by 0.3 eV on average."}, "notes": ["Spin–orbit coupling, which is left out, splits a partly filled f shell, and may change this gap markedly.", "Coordinates of k are in the reciprocal axes of the conventional cell.", "The remaining notes are on the crystal's structure and ground state.", "A partly filled 5f shell has several states in r²SCAN, and a calculation can end in one that is up to 0.1 eV per atom above the lowest, with another gap and another ranking of the magnetic orders.", "r²SCAN puts the filled 5f levels of plutonium too high and the empty ones too low, so the real gap may be much wider than r²SCAN's, as it was by 1.5 to 2 eV in our tests of three dioxides.", "r²SCAN can choose the wrong magnetic order, or give one to a crystal that really has none."], "caution": "The crystal's structure or ground state is in some doubt; see the notes after the results.", "structure": {"cell": {"a": 9.868, "b": 7.33, "c": 4.695, "beta": 108.66}, "sites": [["Zn", "2a", 0, 0, 0], ["Pu", "4i", 0.3249, 0, 0.6469], ["F", "4i", 0.1206, 0, 0.7523], ["F", "4i", 0.4176, 0, 0.1988], ["F", "8j", 0.1474, 0.1874, 0.2631]], "relaxed_in": "r²SCAN", "starting_structure": "a calculated one from the Alexandria database"}, "values": {"band_gap_eV": 3.72, "gap_type": "indirect", "valence_top_at": "zone-boundary point k = (1, 0, −0.5)", "conduction_bottom_at": "zone-boundary point k = (1, 0, 0)", "least_direct_gap_eV": 3.78, "least_direct_gap_at": "zone-boundary point k = (1, 0, 0)", "band_gap_with_spin_orbit_eV": null}, "ground_state": {"method": "r²SCAN", "program": "dft", "energy_above_hull_meV_per_atom": 89, "band_gap_eV": 1.02, "band_gap_with_spin_orbit_eV": 0.89, "magnetic_order": "antiferromagnetic"}, "notes_on_the_results": {"notes": ["HSE06 with spin–orbit coupling isn't set up here for magnets. The change that the coupling makes in r²SCAN would leave a gap of 3.59 eV, but what it does to this partly filled shell there needn't hold in HSE06.", "The remaining notes are on the crystal's structure and ground state.", "The ground state's moments on plutonium are the spins alone, without the orbital moments that spin–orbit coupling brings. The real moments on plutonium, and their order, may be quite different, or they may vanish."]}, "run_times": {"this_property": ["HSE06 single point with band energies, 2 runs (11 atoms, 45 k-points, bands at 5 k-points, spin-polarised): 2.6 to 4.6 min each on 16 vCPUs.", "PBEsol+U single point, 2 runs (11 atoms, 18 k-points, spin-polarised): 20 to 79 s each on 4 vCPUs (Intel Xeon).", "PBEsol+U search for the lowest filling of the orbitals (11 atoms, 18 k-points, spin-polarised, light settings): 1.9 min on 4 vCPUs (Intel Xeon).", "Together these used 2.2 vCPU-hours."]}}